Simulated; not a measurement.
{"material": "amorphous Ti₀.₆Si₀.₄O₂ on GaN", "family": "amorphous insulators on GaN and silicon carbide", "design": {"channel": "GaN", "host": "Ti", "guest": "Si", "share": 0.4, "nitrogen": 0}, "what": "one cell of amorphous Ti₀.₆Si₀.₄O₂", "formula": "Ti21O70Si14", "method": "Quenched from the melt with the learned potential PET-MAD, which also gave the vibrations, and relaxed with its cell in r²SCAN (our DFT code). The gap with vibrations is from one snapshot, so its difference from the gap at rest is noisy. A gap is at Γ. It passes over one filled level for every 20 anions, and up to as many empty ones that are spread over fewer than ten atoms. The optical permittivity is from r²SCAN in VASP.", "check_against_measurements": {"summary": "Barriers for holes were compared with 18 photoemission values from three groups, mostly of simple oxides on GaN. A change of insulator within one group's values was 0.63 eV off, against 1.03 eV for predicting no change, but among the metal oxides alone it was hardly better than predicting no change. Barriers for electrons failed the same check (1.6 eV off, no better than no change), and oxynitrides, the interface's own dipole and the other properties are unchecked.", "properties": {"barrier for holes": {"bar": "missed, with an error in a change of 0.63 eV, where 0.5 was allowed and predicting no change gives 1.03", "least_change_taken_as_resolved": "0.65 eV"}}, "failed": {"barrier for electrons": "an error in a change of 1.63 eV, against a bar of 0.50 and 1.60 for predicting no change"}}, "known_limit": "Against 12 measured cases on GaN and SiC, ten of this method's conduction edges were within about 0.8 eV, as often high as low. MgO's was about 3 eV too low, and that of an oxide of Al and Ti 1.5 eV too high. So a change in the barrier for electrons between insulators was no better than predicting none.", "caveats": ["By our own rule, a cell is partly crystallised if its cations' strongest Bragg peak is over half a perfect crystal's. Glassy ones have 0.15 to 0.4 of it, and some lie between.", "The hybrid's gaps of these glasses can miss those of real films by about 2 eV either way. Silica's is 9.9 eV against a measured 8.9 (Afanas'ev and Stesmans, 2000), and MgO's barriers on GaN are 2.3 eV for holes and 0.1 for electrons, against a measured 1.2 and 2.8 (Supardan and colleagues, 2019)."], "quench_ps": 13.8, "partly_crystallised": false, "density_g_cm3": 2.694, "optical_permittivity_zz": 3.2, "gap_ev": {"r2scan": 3.737, "hse06": 4.976, "dielectric_dependent_pbe0": 6.387, "dielectric_dependent_pbe0_with_vibrations": 6.226}, "cations": {"Si": {"anions_around": 4.0, "median_bond_angstrom": 1.618}, "Ti": {"anions_around": 5.048, "median_bond_angstrom": 1.87}}, "largest_force_left_ev_angstrom": 0.054, "structure_from_learned_potential": {"lattice_angstrom": [[11.599, 0.0, 0.0], [0.0, 11.599, 0.0], [0.0, 0.0, 11.599]], "sites_fractional": [["O", 0.1296, 0.6395, 0.6578], ["Si", 0.1198, 0.6389, 0.5163], ["Ti", 0.1846, 0.8198, 0.3208], ["O", 0.6287, 0.4926, 0.0272], ["Si", 0.3401, 0.8789, 0.6822], ["Si", 0.8907, 0.1389, 0.314], ["O", 0.8009, 0.8919, 0.5577], ["O", 0.6204, 0.0618, 0.7955], ["O", 0.1728, 0.3928, 0.2182], ["O", 0.364, 0.8165, 0.2771], ["O", 0.804, 0.1021, 0.2093], ["O", 0.3961, 0.259, 0.1554], ["O", 0.59, 0.0574, 0.5635], ["Ti", 0.9739, 0.4709, 0.7874], ["O", 0.0607, 0.9395, 0.9605], ["Ti", 0.2639, 0.2078, 0.4664], ["Si", 0.2608, 0.6329, 0.7064], ["Ti", 0.0605, 0.0999, 0.9646], ["Si", 0.7984, 0.148, 0.0775], ["Si", 0.4651, 0.0312, 0.509], ["O", 0.8639, 0.0653, 0.4284], ["O", 0.5595, 0.9021, 0.2111], ["O", 0.024, 0.6192, 0.8879], ["O", 0.8076, 0.2889, 0.0766], ["O", 0.4118, 0.8835, 0.8022], ["Si", 0.5925, 0.0435, 0.9315], ["Ti", 0.3513, 0.4949, 0.5095], ["O", 0.5386, 0.6605, 0.8821], ["O", 0.393, 0.4837, 0.2342], ["Ti", 0.6654, 0.5349, 0.17], ["O", 0.8397, 0.4976, 0.9126], ["O", 0.1807, 0.7515, 0.4595], ["O", 0.3974, 0.6201, 0.4231], ["O", 0.5957, 0.7961, 0.4436], ["O", 0.0217, 0.1117, 0.2681], ["Ti", 0.1156, 0.5305, 0.1795], ["O", 0.1441, 0.9015, 0.1663], ["Ti", 0.318, 0.3477, 0.2576], ["Ti", 0.3841, 0.6381, 0.2738], ["O", 0.2249, 0.6481, 0.2347], ["O", 0.1495, 0.1805, 0.5677], ["O", 0.9099, 0.106, 0.0048], ["O", 0.1284, 0.4246, 0.8082], ["Ti", 0.3515, 0.1506, 0.0532], ["Ti", 0.6281, 0.7875, 0.2931], ["O", 0.3235, 0.3514, 0.4276], ["O", 0.1691, 0.7427, 0.0128], ["O", 0.3838, 0.1421, 0.535], ["O", 0.7806, 0.7773, 0.2982], ["Ti", 0.1672, 0.0594, 0.2355], ["O", 0.194, 0.5187, 0.0188], ["O", 0.2588, 0.6379, 0.8436], ["O", 0.6831, 0.1075, 0.0147], ["O", 0.1895, 0.5266, 0.474], ["O", 0.0615, 0.2846, 0.0006], ["Ti", 0.9156, 0.3651, 0.9954], ["O", 0.6068, 0.2521, 0.6848], ["Si", 0.7835, 0.3801, 0.3821], ["Ti", 0.9218, 0.7225, 0.2479], ["O", 0.2231, 0.9547, 0.6884], ["O", 0.5602, 0.6509, 0.2306], ["O", 0.185, 0.1095, 0.0727], ["Ti", 0.8829, 0.6326, 0.9955], ["O", 0.0918, 0.126, 0.8149], ["O", 0.3273, 0.5204, 0.662], ["O", 0.3561, 0.0244, 0.1725], ["O", 0.6243, 0.7998, 0.7024], ["O", 0.4982, 0.438, 0.5482], ["O", 0.462, 0.0123, 0.3726], ["O", 0.9159, 0.4941, 0.6451], ["Si", 0.0829, 0.8429, 0.0557], ["Ti", 0.5463, 0.8092, 0.8373], ["Ti", 0.1149, 0.0666, 0.6724], ["O", 0.9262, 0.334, 0.8338], ["O", 0.6532, 0.4879, 0.7498], ["O", 0.7674, 0.6919, 0.9162], ["O", 0.9853, 0.0068, 0.615], ["O", 0.763, 0.6389, 0.5573], ["O", 0.326, 0.7436, 0.6566], ["O", 0.7154, 0.352, 0.5001], ["O", 0.8658, 0.2742, 0.3414], ["O", 0.9641, 0.7659, 0.0882], ["O", 0.4664, 0.0935, 0.9656], ["Ti", 0.6227, 0.3936, 0.6217], ["Si", 0.6508, 0.1213, 0.6733], ["Si", 0.1577, 0.6287, 0.9355], ["Ti", 0.6946, 0.7809, 0.5661], ["O", 0.2962, 0.2661, 0.9456], ["O", 0.2041, 0.9693, 0.362], ["O", 0.0044, 0.5892, 0.2665], ["O", 0.6994, 0.4243, 0.2771], ["O", 0.601, 0.9048, 0.9486], ["O", 0.2429, 0.1872, 0.3123], ["Si", 0.858, 0.019, 0.5596], ["Si", 0.4315, 0.9415, 0.2554], ["O", 0.9825, 0.653, 0.4953], ["O", 0.0204, 0.8135, 0.3133], ["Si", 0.8794, 0.5668, 0.5308], ["O", 0.7985, 0.6136, 0.1395], ["Ti", 0.6631, 0.5633, 0.8849], ["Ti", 0.1826, 0.3666, 0.942], ["O", 0.9814, 0.4888, 0.0742], ["O", 0.7865, 0.1063, 0.6431], ["O", 0.8647, 0.4875, 0.4179], ["O", 0.414, 0.9213, 0.5734]]}, "structure_after_r2scan": {"lattice_angstrom": [[11.652, 0.597, -0.096], [0.597, 12.015, -0.194], [-0.096, -0.194, 11.122]], "sites_fractional": [["O", 0.1422, 0.6395, 0.6496], ["Si", 0.1251, 0.6545, 0.5071], ["Ti", 0.1989, 0.8303, 0.3313], ["O", 0.6231, 0.4812, 0.0078], ["Si", 0.357, 0.8629, 0.6936], ["Si", 0.9004, 0.1397, 0.3082], ["O", 0.8202, 0.8856, 0.5245], ["O", 0.6193, 0.0895, 0.7997], ["O", 0.1689, 0.3866, 0.204], ["O", 0.3721, 0.8112, 0.2813], ["O", 0.7993, 0.1181, 0.2103], ["O", 0.3991, 0.2401, 0.1802], ["O", 0.5857, 0.0167, 0.5745], ["Ti", 0.9548, 0.481, 0.8219], ["O", 0.0269, 0.9507, 0.982], ["Ti", 0.2553, 0.1946, 0.4791], ["Si", 0.2681, 0.6235, 0.7133], ["Ti", 0.0405, 0.1013, 0.972], ["Si", 0.7694, 0.1721, 0.081], ["Si", 0.462, 0.9991, 0.5132], ["O", 0.8811, 0.0701, 0.4252], ["O", 0.5582, 0.8686, 0.1889], ["O", 0.0092, 0.63, 0.8998], ["O", 0.7671, 0.308, 0.086], ["O", 0.4528, 0.8808, 0.7966], ["Si", 0.5805, 0.064, 0.9334], ["Ti", 0.3618, 0.4859, 0.4818], ["O", 0.5728, 0.6777, 0.8742], ["O", 0.3557, 0.4793, 0.2817], ["Ti", 0.676, 0.5249, 0.1536], ["O", 0.8027, 0.5692, 0.8735], ["O", 0.1885, 0.7626, 0.474], ["O", 0.4055, 0.6288, 0.4386], ["O", 0.6077, 0.7766, 0.4154], ["O", 0.0239, 0.0995, 0.2463], ["Ti", 0.1609, 0.5449, 0.2419], ["O", 0.1506, 0.896, 0.1708], ["Ti", 0.3037, 0.3286, 0.2726], ["Ti", 0.3978, 0.6386, 0.2854], ["O", 0.2383, 0.6739, 0.2424], ["O", 0.142, 0.1639, 0.5756], ["O", 0.8774, 0.1438, 0.9878], ["O", 0.1041, 0.4178, 0.8523], ["Ti", 0.3374, 0.1527, 0.0587], ["Ti", 0.6473, 0.7586, 0.261], ["O", 0.3012, 0.3368, 0.4491], ["O", 0.1602, 0.7549, 0.9907], ["O", 0.3769, 0.1129, 0.5398], ["O", 0.7932, 0.7906, 0.2948], ["Ti", 0.1773, 0.051, 0.2302], ["O", 0.1691, 0.5386, 0.0551], ["O", 0.2461, 0.596, 0.8507], ["O", 0.6501, 0.1344, 0.031], ["O", 0.1838, 0.5474, 0.4263], ["O", 0.0421, 0.2598, 0.0211], ["Ti", 0.8929, 0.3277, 0.9892], ["O", 0.6007, 0.2309, 0.6294], ["Si", 0.8212, 0.3876, 0.3856], ["Ti", 0.942, 0.7413, 0.2677], ["O", 0.2392, 0.9475, 0.7075], ["O", 0.5569, 0.6241, 0.2246], ["O", 0.1852, 0.0943, 0.064], ["Ti", 0.858, 0.6805, 0.9852], ["O", 0.0753, 0.1145, 0.8186], ["O", 0.3382, 0.5196, 0.6399], ["O", 0.3554, 0.0129, 0.1733], ["O", 0.6604, 0.8129, 0.6898], ["O", 0.5055, 0.4183, 0.49], ["O", 0.4764, 0.9876, 0.3709], ["O", 0.9432, 0.5216, 0.6644], ["Si", 0.0738, 0.8469, 0.0609], ["Ti", 0.5989, 0.8214, 0.8403], ["Ti", 0.1181, 0.0495, 0.6756], ["O", 0.8784, 0.3537, 0.83], ["O", 0.6219, 0.4626, 0.7268], ["O", 0.7786, 0.7828, 0.9187], ["O", 0.997, 0.9861, 0.6122], ["O", 0.778, 0.6424, 0.5427], ["O", 0.3324, 0.7338, 0.6993], ["O", 0.746, 0.3628, 0.5009], ["O", 0.8936, 0.273, 0.3388], ["O", 0.964, 0.7778, 0.1018], ["O", 0.4442, 0.105, 0.9512], ["Ti", 0.6203, 0.3717, 0.5925], ["Si", 0.648, 0.1048, 0.6615], ["Si", 0.1444, 0.6277, 0.9467], ["Ti", 0.7143, 0.7872, 0.5416], ["O", 0.2633, 0.281, 0.9926], ["O", 0.2165, 0.9746, 0.3715], ["O", 0.0152, 0.5963, 0.2472], ["O", 0.7397, 0.4489, 0.2824], ["O", 0.6091, 0.9333, 0.9546], ["O", 0.2302, 0.1847, 0.3156], ["Si", 0.8706, 0.0049, 0.5486], ["Si", 0.4373, 0.9229, 0.25], ["O", 0.986, 0.6637, 0.4857], ["O", 0.0319, 0.8312, 0.331], ["Si", 0.9034, 0.5722, 0.5365], ["O", 0.76, 0.6401, 0.124], ["Ti", 0.6503, 0.5424, 0.8632], ["Ti", 0.1358, 0.3788, 0.0061], ["O", 0.9512, 0.457, 0.0206], ["O", 0.7846, 0.0814, 0.6385], ["O", 0.9111, 0.4733, 0.4339], ["O", 0.4106, 0.8912, 0.565]]}, "run_times": ["r²SCAN and HSE06 on the channel's crystal in our DFT code (4 atoms): 11 s on 16 vCPUs (Intel Xeon).", "melt, quench and vibrations of the glass with PET-MAD, 6 runs (105 atoms): 3,016 to 3,149 s each on 4 vCPUs (AMD EPYC).", "r²SCAN relaxation of the glass in our DFT code, 6 runs (105 atoms): 225 to 812 s each on 16 vCPUs (AMD EPYC, Intel Xeon).", "levels of the glass in our DFT code, once with HSE06 and twice with dielectric-dependent PBE0, 6 runs (105 atoms): 251 to 456 s each on 16 vCPUs (AMD EPYC, Intel Xeon).", "melt and quench of the insulator on the channel with PET-MAD, 10 runs (291 atoms): 1,363 to 3,841 s each on 16 vCPUs (AMD EPYC).", "r²SCAN relaxation of the stack in our DFT code, 10 runs (381 atoms): 324 to 1,009 s each on 16 vCPUs (AMD EPYC, Intel Xeon)."]}